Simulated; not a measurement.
{"formula": "LaPd5Ga7", "space_group": "Imm2", "property": "plasma frequency and Fermi velocity", "method": {"name": "r²SCAN", "program": "The DFT code and BoltzTraP2 26.3.1", "known_error": "In our tests on 28 metals, its plasma frequencies missed the measured ones by 13% in the median and were mostly too high, most of all in the magnets Fe and FeSn, at 1.7 and 2.6 times the measured."}, "notes": ["BoltzTraP2 interpolated the bands from 1106 irreducible k-points. The sums over the Fermi surface are at 300 K, without spin–orbit coupling. The plasma frequency is Drude's, unscreened. All electrons are taken to have one mean free path λ, which isn't calculated. Correlations that make electrons heavier are left out."], "values": {"plasma_frequency_eV": 3.01, "rms_fermi_velocity_1e5_m_per_s": 3.95, "resistivity_times_mean_free_path_1e-16_ohm_m2": 24.5, "lowest_plasma_frequency_eV": 2.18, "highest_plasma_frequency_eV": 4.05, "resistivity_times_mean_free_path_along_best_axis_1e-16_ohm_m2": 15.7, "resistivity_times_mean_free_path_along_worst_axis_1e-16_ohm_m2": 36.5}, "structure": {"cell": {"a": 5.459, "b": 9.174, "c": 8.701}, "sites": [["La", "2a", 0, 0, 0], ["Pd", "2b", 0, 0.5, 0.2797], ["Pd", "8e", 0.2481, 0.2687, 0.7531], ["Ga", "2a", 0, 0, 0.366], ["Ga", "2a", 0, 0, 0.6523], ["Ga", "2b", 0, 0.5, 0.7502], ["Ga", "4d", 0, 0.2977, 0.4941], ["Ga", "4d", 0, 0.3496, 0.0238]], "relaxed_in": "r²SCAN", "starting_structure": "a calculated one from the Alexandria database"}, "ground_state": {"method": "r²SCAN", "program": "dft", "energy_above_hull_meV_per_atom": 109, "magnetic_order": "none"}, "notes_on_the_results": {"notes": ["The plasma frequency is 4.05 eV along c, 2.46 along a and 2.18 along b, with a root mean square of 3.01. On their own k-mesh, these sums have 0.37 states per eV and atom at the Fermi level.", "The resistivity times λ is 15.7 × 10⁻¹⁶ Ω m² along c, 31.8 along a and 36.5 along b, with a harmonic mean of 24.5."]}, "run_times": {"this_property": ["r²SCAN single point with band energies, 7 runs (13 atoms, 256 k-points): from 14 s (bands at 71 k-points) to 2.9 min (bands at 1,106 k-points) on 16 vCPUs, summing to 6.7 min.", "BoltzTraP2, band interpolation and Boltzmann transport, 4 runs (13 atoms): from 4 s (5 bands, 71 irreducible k-points) to 7 s (6 bands, 1,106 irreducible k-points) on 4 vCPUs (Intel Xeon), summing to 19 s.", "Together these used 1.8 vCPU-hours."]}}